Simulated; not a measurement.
{"formula": "RbK5Te3", "space_group": "C2/c", "property": "Bader charges", "method": {"name": "r²SCAN+rVV10, with Bader's analysis of the density", "program": "our DFT code", "known_error": "In our tests on over 100 crystals, our DFT code's and VASP's mean charges of an element differed by 0.01 e in the median, and by about 0.3 e at most, in perchlorates, where our DFT code's match a calculation with all the electrons."}, "notes": ["A Bader charge is not an oxidation state: in a salt it's usually smaller, and in an alloy it also counts how the atoms share the space.", "Our own script averages the atoms' charges, and gives any maximum of the density on a bond between two like atoms of a non-metal or metalloid to those atoms.", "The values leave out spin–orbit coupling.", "The remaining notes are on the crystal's structure and ground state.", "The gap in r²SCAN+rVV10 is typically 20 to 30% too narrow, by our tests.", "With spin–orbit coupling a gap in r²SCAN+rVV10 is usually too narrow, so it needn't be nearer the real one than the gap without."], "values": {"mean_charges_e": {"Rb": 0.74, "K": 0.78, "Te": -1.54}, "mean_basin_volumes_Å3": {"Rb": 32.4, "K": 25.8, "Te": 71.4}}, "structure": {"cell": {"a": 18.308, "b": 8.184, "c": 11.568, "beta": 108.41}, "sites": [["Rb", "4e", 0, 0.2566, 0.25], ["K", "4e", 0, 0.7536, 0.25], ["K", "8f", 0.1672, 0.2481, 0.5825], ["K", "8f", 0.1661, 0.2527, 0.0841], ["Te", "4a", 0, 0, 0], ["Te", "8f", 0.1695, 0.4928, 0.8346]], "relaxed_in": "r²SCAN+rVV10", "starting_structure": "a calculated one from the Alexandria database"}, "ground_state": {"method": "r²SCAN+rVV10", "program": "our DFT code", "energy_above_hull_meV_per_atom": 13, "magnetic_order": "none"}, "notes_on_the_results": {"notes": ["The basins leave out 9% of the cell, where the density is under 0.001 electrons per bohr³."]}, "run_times": {"this_property": ["Our DFT code, r²SCAN+rVV10 single point with Bader charges (18 atoms, 50 k-points): 37 s on 16 vCPUs (Intel Xeon)."]}}